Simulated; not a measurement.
{"material": "amorphous SiO₂/largely crystalline HfO₂ with an oxide layer of 75% Al and 25% Sn", "family": "dipole layers between amorphous silica and largely crystalline hafnia", "design": {"dopant": "Sn", "codopant": "Al", "share": 75}, "added_cations_1e14_per_cm2": {"Al": 5.44, "Sn": 1.81}, "method": "Learned potentials made this structure. NEP89 quenched the two films, and PET-MAD relaxed them, and then, with every mass set to 25 u, melted the middle of the stack at 5000 K, held it at 3200 K for 4.5 ps, cooled it to 1400 K in 9 ps and then to 100 K, and relaxed it. r²SCAN at 500 eV (PAW, Γ point, dipole correction) then relaxed it for up to 12 steps, towards 0.12 eV/Å. Atoms tagged 0 stayed where the potentials put them, and those tagged 2 moved as one body. The undoped stacks' and crystalline oxides' values were calculated beforehand in the DFT code, with the same PAW files. A threshold shift is the vacuum step of a blank, which is the same stack with a layer of HfO₂, less this stack's.", "check_against_measurements": "This method missed its check: for six elements, differences between mean shifts were 0.32 V off, where 0.25 was allowed and predicting no change gives 0.44. That supports a large change's direction, and not its size. The other quantities are unchecked. Measured with Al alone, in other stacks: +40 mV for each 10¹⁴/cm² (Suarez-Segovia et al., IEEE Electron Device Letters), and +0.12 V for 0.56 nm of its oxide (Zheng et al., IEEE Transactions on Electron Devices, 2022). No measured shift was compared for Sn.", "limits": "There is no silicon channel, gate metal or fixed charge, and the layer was put at the interface by hand. The potentials have no explicit long-range electrostatics. PET-MAD's energies favour large dipoles more than r²SCAN's do, so it probably exaggerates differences between layers. The slab's free faces can set its gap. The melt's height is fixed by an assumed volume for each oxide, which the added thickness mostly repeats.", "note": "This is one small glass. Its step scatters from glass to glass by 0.6 to 1.2 V, depending on the layer, so only the mean of many is a prediction. A state's shares are as the DFT code divides it among the atoms, and another division would give other shares.", "zero_of_the_shifts": "The blank only adds HfO₂ to HfO₂, which should shift nothing, yet its vacuum step lies 0.26 ± 0.05 V from that of the stack with no layer, for an unknown cause. So the zero of these shifts is unsure by about that much, and those from the blank were mostly more negative than the measured ones. This layer's mean shift is negative from the blank and positive from the stack with no layer, so the calculation doesn't show which way it moves a threshold.", "threshold_shift_of_all_cells_V": {"mean": -0.05, "standard_error": 0.076, "cells": 117, "mean_from_the_stack_with_no_layer": 0.253}, "r2SCAN": {"vacuum_step_hafnia_less_silica_eV": -0.368, "slab_gap_eV": 3.452, "highest_filled_state_shares": {"O": 0.96, "Si": 0.0, "Hf": 0.04, "Al": 0.0, "Sn": 0.0}, "lowest_empty_state_shares": {"O": 0.55, "Si": 0.01, "Hf": 0.15, "Al": 0.02, "Sn": 0.27}, "threshold_shift_V": -1.258, "largest_force_left_eV_per_angstrom": 0.093, "dopants": {"Al": {"effective_coordination_number": 4.75, "oxygen_bond_angstrom": 1.84, "share_of_its_oxygens_on_Si": 0.27, "share_of_its_oxygens_on_Hf": 0.73}, "Sn": {"effective_coordination_number": 5.29, "oxygen_bond_angstrom": 2.055, "share_of_its_oxygens_on_Si": 0.0, "share_of_its_oxygens_on_Hf": 0.78}}, "Si_O_Si_bridges": 43, "oxygens_on_one_Si": 10, "O_O_bonds": 0}, "structure_from_the_learned_potentials": {"cell_angstrom": [10.5, 10.5, 29.0], "elements": "O O O Si O Si Si Si O O O O O O Si O Si Si O O O O O O Si O Si O O Si Si Si O Si O O O Si Si O O O O O O O O Si O O O Si O Si O O O O O O Si O Si O Si O Si O Si O Si O O O O O O O Hf O O O O O O Hf Hf Hf O Hf O Hf O O Hf O O O O O O O O O O Hf O O Hf O O O O Hf O Hf Hf O O O O Hf O Hf O O Hf O O O Hf Hf O O Hf Hf Hf Hf O Hf Hf O O Hf O O O Al O O O Sn Sn O Al O Al O Al Al Al O O O O", "tags": "101000111111111001111000110001010101111100111011101011100000001001110000112112112122122211111222121211211222112211112222212112211111212222212221111111111111111111111", "positions_angstrom": [[5.204, 7.875, 11.519], [4.009, 0.845, 5.909], [0.942, 0.912, 11.626], [4.506, 9.771, 6.024], [3.148, 3.468, 6.376], [2.521, 4.906, 6.972], [3.251, 4.779, 9.915], [9.071, 2.973, 9.395], [5.538, 10.33, 12.428], [1.297, 6.204, 13.231], [9.327, 2.184, 12.5], [10.234, 8.89, 12.887], [2.104, 5.41, 10.869], [8.916, 6.761, 12.536], [5.379, 1.421, 12.311], [4.399, 2.02, 8.269], [7.486, 9.611, 6.215], [3.883, 1.822, 9.817], [3.352, 4.428, 13.077], [3.064, 0.457, 10.243], [7.648, 8.989, 11.966], [7.993, 0.663, 6.074], [10.472, 0.589, 6.458], [8.596, 8.468, 5.801], [6.146, 9.234, 11.461], [7.024, 6.136, 10.931], [9.773, 7.464, 6.357], [3.448, 8.718, 5.312], [9.188, 4.302, 8.486], [1.934, 10.186, 11.178], [3.411, 1.947, 6.971], [7.523, 5.956, 12.478], [0.634, 7.739, 5.467], [0.249, 2.368, 11.722], [2.069, 1.305, 7.629], [2.438, 9.698, 12.682], [3.49, 0.214, 16.972], [9.099, 8.254, 11.951], [1.946, 4.925, 12.446], [7.878, 3.023, 10.495], [2.666, 6.396, 6.264], [0.243, 10.16, 8.854], [9.44, 8.227, 10.357], [3.04, 3.18, 10.104], [1.019, 3.565, 12.482], [9.349, 5.873, 6.284], [6.006, 9.801, 9.954], [1.861, 10.368, 16.746], [1.427, 8.798, 10.4], [8.902, 1.745, 8.352], [5.164, 1.894, 10.79], [9.834, 4.478, 6.997], [4.639, 5.408, 10.459], [7.95, 2.948, 12.132], [10.464, 2.833, 10.196], [1.863, 9.152, 7.153], [10.144, 7.732, 7.933], [6.03, 9.548, 5.442], [9.42, 3.087, 6.192], [0.948, 4.583, 7.146], [9.185, 1.55, 6.752], [3.348, 5.159, 8.33], [5.6, 6.676, 10.417], [7.209, 9.273, 7.778], [2.166, 7.961, 6.038], [6.712, 2.16, 12.81], [0.1, 8.618, 9.33], [7.896, 4.422, 12.763], [1.078, 0.036, 7.514], [4.611, 9.432, 7.621], [5.838, 8.989, 8.576], [5.655, 7.423, 8.964], [3.228, 10.448, 19.594], [2.886, 5.771, 17.823], [1.717, 4.28, 23.635], [5.071, 5.652, 15.481], [8.133, 7.619, 19.232], [4.156, 0.771, 23.685], [5.37, 9.946, 16.201], [5.674, 1.049, 20.093], [1.752, 2.534, 21.678], [8.34, 4.266, 19.845], [1.716, 0.78, 23.632], [6.969, 7.775, 23.636], [2.717, 4.261, 15.619], [5.594, 4.274, 22.162], [0.346, 4.277, 22.16], [8.262, 6.023, 23.26], [0.641, 4.558, 19.883], [7.243, 2.512, 19.605], [8.762, 9.555, 17.78], [1.595, 5.903, 16.24], [5.922, 5.415, 17.818], [4.159, 4.273, 23.686], [5.593, 0.772, 22.163], [9.407, 0.776, 23.688], [5.812, 8.074, 15.967], [1.754, 9.525, 21.678], [5.509, 9.757, 18.324], [9.41, 4.275, 23.685], [0.512, 0.393, 19.98], [0.536, 7.89, 20.063], [9.725, 2.528, 21.87], [9.093, 2.454, 18.231], [4.912, 3.042, 15.579], [8.26, 9.523, 23.261], [9.73, 9.528, 21.872], [4.477, 2.523, 21.872], [7.27, 9.385, 19.497], [2.408, 1.883, 14.924], [7.004, 6.026, 21.676], [9.728, 6.026, 21.866], [2.96, 7.978, 19.583], [4.79, 7.385, 14.47], [5.702, 7.935, 20.063], [1.187, 8.098, 13.994], [8.259, 2.525, 23.262], [4.479, 9.522, 21.87], [7.005, 9.52, 21.679], [6.968, 4.277, 23.632], [1.718, 7.774, 23.629], [4.275, 1.341, 18.64], [1.755, 6.022, 21.673], [9.887, 0.619, 18.422], [6.664, 0.775, 15.718], [4.479, 6.023, 21.869], [0.343, 0.779, 22.162], [8.452, 5.668, 17.787], [8.231, 0.65, 19.733], [5.836, 4.171, 20.076], [1.728, 6.335, 19.559], [9.865, 4.329, 18.374], [9.41, 7.773, 23.682], [2.869, 7.16, 15.071], [0.346, 7.774, 22.157], [5.597, 7.772, 22.162], [3.01, 6.022, 23.258], [3.009, 2.525, 23.261], [4.159, 7.772, 23.686], [9.327, 7.595, 17.358], [3.01, 9.522, 23.26], [7.002, 2.524, 21.679], [6.966, 0.774, 23.632], [7.051, 5.772, 19.516], [1.168, 9.439, 17.884], [3.195, 2.886, 17.832], [1.722, 9.856, 15.202], [1.643, 9.413, 19.783], [4.09, 1.672, 13.262], [0.412, 6.334, 17.939], [0.996, 1.264, 17.047], [7.056, 5.648, 16.033], [4.297, 4.48, 17.016], [0.313, 7.456, 15.675], [4.342, 9.003, 19.614], [6.044, 2.312, 17.891], [2.985, 0.299, 14.071], [6.457, 6.508, 13.559], [6.502, 2.461, 16.105], [3.586, 3.166, 14.311], [1.835, 2.776, 16.417], [7.588, 3.784, 15.824], [0.571, 4.032, 16.731], [4.265, 9.581, 14.583], [8.224, 7.194, 15.821]]}, "structure_after_r2SCAN": {"cell_angstrom": [10.5, 10.5, 29.0], "elements": "O O O Si O Si Si Si O O O O O O Si O Si Si O O O O O O Si O Si O O Si Si Si O Si O O O Si Si O O O O O O O O Si O O O Si O Si O O O O O O Si O Si O Si O Si O Si O Si O O O O O O O Hf O O O O O O Hf Hf Hf O Hf O Hf O O Hf O O O O O O O O O O Hf O O Hf O O O O Hf O Hf Hf O O O O Hf O Hf O O Hf O O O Hf Hf O O Hf Hf Hf Hf O Hf Hf O O Hf O O O Al O O O Sn Sn O Al O Al O Al Al Al O O O O", "tags": "101000111111111001111000110001010101111100111011101011100000001001110000112112112122122211111222121211211222112211112222212112211111212222212221111111111111111111111", "positions_angstrom": [[5.273, 7.839, 11.529], [4.009, 0.845, 5.909], [0.954, 0.82, 11.552], [4.506, 9.771, 6.024], [3.148, 3.468, 6.376], [2.521, 4.906, 6.972], [3.26, 4.76, 9.913], [9.082, 2.967, 9.388], [5.65, 10.309, 12.419], [1.296, 6.045, 13.245], [9.334, 2.067, 12.437], [10.307, 8.834, 12.848], [2.076, 5.351, 10.847], [8.984, 6.71, 12.45], [5.435, 1.383, 12.262], [4.399, 2.02, 8.269], [7.486, 9.611, 6.215], [3.908, 1.801, 9.81], [3.386, 4.311, 12.969], [3.095, 0.426, 10.192], [7.708, 8.948, 11.967], [7.993, 0.663, 6.074], [10.472, 0.589, 6.458], [8.596, 8.468, 5.801], [6.214, 9.199, 11.456], [7.065, 6.07, 10.854], [9.773, 7.464, 6.357], [3.448, 8.718, 5.312], [9.188, 4.302, 8.486], [1.978, 10.125, 11.112], [3.411, 1.947, 6.971], [7.604, 5.891, 12.392], [0.634, 7.739, 5.467], [0.262, 2.271, 11.677], [2.069, 1.305, 7.629], [2.506, 9.616, 12.584], [3.589, 0.08, 16.845], [9.156, 8.22, 11.927], [1.952, 4.809, 12.411], [7.884, 2.998, 10.474], [2.666, 6.396, 6.264], [0.243, 10.16, 8.854], [9.471, 8.228, 10.334], [3.073, 3.158, 10.107], [1.033, 3.447, 12.462], [9.349, 5.873, 6.284], [6.034, 9.777, 9.959], [1.964, 10.233, 16.65], [1.486, 8.743, 10.309], [8.902, 1.745, 8.352], [5.217, 1.844, 10.74], [9.834, 4.478, 6.997], [4.631, 5.415, 10.465], [7.99, 2.9, 12.105], [10.48, 2.796, 10.169], [1.863, 9.152, 7.153], [10.144, 7.732, 7.933], [6.03, 9.548, 5.442], [9.42, 3.087, 6.192], [0.948, 4.583, 7.146], [9.185, 1.55, 6.752], [3.348, 5.159, 8.33], [5.633, 6.649, 10.403], [7.209, 9.273, 7.778], [2.166, 7.961, 6.038], [6.717, 2.186, 12.791], [0.123, 8.609, 9.305], [8.032, 4.38, 12.71], [1.078, 0.036, 7.514], [4.611, 9.432, 7.621], [5.838, 8.989, 8.576], [5.655, 7.423, 8.964], [3.341, 10.27, 19.456], [2.958, 5.616, 17.66], [1.842, 4.088, 23.474], [5.125, 5.51, 15.346], [8.253, 7.435, 19.114], [4.28, 0.579, 23.524], [5.459, 9.805, 16.077], [5.799, 0.869, 19.935], [1.877, 2.341, 21.517], [8.436, 4.099, 19.698], [1.84, 0.588, 23.47], [7.093, 7.582, 23.475], [2.782, 4.114, 15.496], [5.718, 4.082, 22.001], [0.47, 4.085, 21.998], [8.386, 5.831, 23.098], [0.747, 4.373, 19.725], [7.365, 2.329, 19.446], [8.852, 9.381, 17.651], [1.64, 5.739, 16.091], [5.994, 5.271, 17.676], [4.283, 4.081, 23.525], [5.718, 0.58, 22.002], [9.531, 0.584, 23.526], [5.872, 7.927, 15.861], [1.879, 9.332, 21.516], [5.609, 9.597, 18.184], [9.534, 4.083, 23.524], [0.625, 0.21, 19.833], [0.652, 7.712, 19.902], [9.85, 2.336, 21.708], [9.183, 2.279, 18.093], [4.975, 2.908, 15.439], [8.384, 9.331, 23.1], [9.854, 9.336, 21.711], [4.601, 2.331, 21.711], [7.386, 9.208, 19.348], [2.462, 1.747, 14.82], [7.128, 5.833, 21.515], [9.852, 5.833, 21.705], [3.076, 7.794, 19.411], [4.846, 7.252, 14.37], [5.818, 7.749, 19.894], [1.25, 7.994, 13.942], [8.383, 2.333, 23.101], [4.603, 9.33, 21.708], [7.129, 9.327, 21.518], [7.093, 4.085, 23.471], [1.842, 7.582, 23.468], [4.373, 1.195, 18.538], [1.879, 5.83, 21.512], [9.983, 0.444, 18.294], [6.728, 0.63, 15.527], [4.603, 5.83, 21.708], [0.467, 0.586, 22.001], [8.524, 5.497, 17.63], [8.35, 0.466, 19.603], [5.932, 3.977, 19.905], [1.827, 6.157, 19.404], [9.944, 4.159, 18.24], [9.534, 7.581, 23.521], [2.925, 7.039, 14.949], [0.47, 7.582, 21.996], [5.721, 7.58, 22.001], [3.134, 5.83, 23.097], [3.133, 2.332, 23.1], [4.283, 7.58, 23.525], [9.406, 7.428, 17.233], [3.134, 9.329, 23.099], [7.126, 2.331, 21.518], [7.09, 0.581, 23.471], [7.142, 5.6, 19.366], [1.276, 9.27, 17.754], [3.292, 2.746, 17.702], [1.798, 9.732, 15.108], [1.761, 9.23, 19.635], [4.11, 1.582, 13.16], [0.482, 6.156, 17.802], [1.106, 1.121, 16.968], [7.118, 5.502, 15.892], [4.377, 4.336, 16.881], [0.37, 7.337, 15.582], [4.453, 8.821, 19.454], [6.138, 2.123, 17.73], [3.054, 0.18, 13.989], [6.53, 6.41, 13.468], [6.564, 2.306, 15.941], [3.626, 3.047, 14.204], [1.908, 2.628, 16.311], [7.642, 3.64, 15.673], [0.631, 3.869, 16.576], [4.33, 9.446, 14.47], [8.283, 7.05, 15.697]]}, "run_times": ["melt and quench of 2 cells with the learned potential PET-MAD, 64 runs (165 atoms): 2,051 to 6,573 s each on 4 vCPUs (AMD EPYC, Intel Xeon).", "r²SCAN relaxation, 127 runs (165 atoms): 98 to 1,062 s each on 16 vCPUs (AMD EPYC, Intel Xeon).", "HSE06 single point, 3 runs (165 atoms): 389 to 684 s each on 16 vCPUs (AMD EPYC)."]}